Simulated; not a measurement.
{"formula": "AgPt2Se4", "space_group": "P2/m", "property": "refractive index and optical absorption", "method": {"name": "r²SCAN by independent particles, moved to HSE06's gap, without excitons, local fields, phonons or spin–orbit coupling", "program": "dft", "known_error": "In our tests on 54 crystals with direct gaps over 1.2 eV, it missed the refractive index measured below the gap by 3% on average, while Abbe numbers were about a quarter too high, and absorption near the edge was often only half the measured."}, "notes": ["If p, d or f levels of Pt form a band edge, spin–orbit coupling mixes them, which can brighten a weak or forbidden transition, though not one that parity forbids, and can shrink the spread between polarisations.", "The onsets share the error of HSE06's gap. In our tests on nine compounds of Pd, Pt or Ir without moments, none an oxide, fluoride or chloride, HSE06 missed the measured gap by 0.3 eV on average, either way.", "Coordinates of k are in the reciprocal axes of the conventional cell.", "The remaining notes are on the crystal's structure and ground state.", "r²SCAN puts Cu's and Ag's filled d levels too high, so such a compound's gap is typically 0.6 to 1.1 eV too narrow, and can close."], "structure": {"cell": {"a": 6.568, "b": 7.5, "c": 7.164, "beta": 117.54}, "sites": [["Ag", "2m", 0.2319, 0, 0.4165], ["Pt", "1b", 0, 0.5, 0], ["Pt", "1h", 0.5, 0.5, 0.5], ["Pt", "2j", 0.5, 0.2556, 0], ["Se", "2m", 0.2475, 0, 0.7858], ["Se", "2n", 0.2268, 0.5, 0.7938], ["Se", "4o", 0.3003, 0.2781, 0.2257]], "relaxed_in": "r²SCAN", "starting_structure": "a calculated one, made by putting other elements into a structure from the Materials Project or the Crystallography Open Database and relaxing it with the learned potential PET-OMat"}, "values": {"refractive_index_at_long_wavelengths": 3.9, "electronic_permittivity": 15.2, "refractive_index_at_589_nm": 4.61, "refractive_index_at_589_nm_by_polarisation": {"at 54° from a": 4.34, "at 26° from c": 4.99, "along b": 4.54}, "birefringence_at_long_wavelengths": 0.245, "birefringence_at_589_nm": 0.657, "abbe_number": null, "onset_of_direct_absorption_at_1_per_μm_eV": 1.14, "onset_above_band_gap_eV": 0.47, "onset_of_direct_absorption_at_10_per_μm_eV": 1.54, "direct_absorption_at_589_nm_per_μm": 44, "efficiency_of_an_ideal_solar_cell_0.5_μm_thick_by_direct_absorption_percent": 15.0}, "ground_state": {"method": "r²SCAN", "program": "dft", "energy_above_hull_meV_per_atom": 21, "magnetic_order": "none"}, "notes_on_the_results": {"notes": ["Every transition is moved up by 0.44 eV, which makes the least direct gap 1.10 eV, as in HSE06. The band gap in HSE06 is 0.67 eV, and without phonons nothing is absorbed between the two.", "The transition across r²SCAN's least direct gap, at a point near k = (0.29, 0.49, 0.22), is weak: its Kane energy 2|p|²/m is 0.70 eV, as a mean over polarisations. The first transition at that point whose mean Kane energy is 1 eV or more lies 0.43 eV higher.", "Some polarisation reaches 1 per μm at 1.10 eV, and at 1.22 eV all of them do, a spread of 0.12 eV. The first polarisation lies at 8° from a and the last nearly perpendicular to the ab plane, 77° apart.", "Up to 8 eV, the mean ε₂, smoothed by 0.1 eV, has peaks of 20 at 2.8 eV and 7.1 at 6.4 eV.", "Light of 589 nm lies above the direct gap, so the index there is the real part of a complex one, which we haven't tested and which can change fast with the wavelength. The mean index doesn't rise from 656 nm to 486, where it is 4.75 and 4.00, so it has no Abbe number.", "Sunlight (AM1.5G) offers 61.1 mA/cm² above the band gap of 0.67 eV, of which a film 500 nm thick on a mirror, with no reflection at its front, absorbs 42.6 by direct transitions. With only the radiative loss of a perfect absorber with that gap, a film's efficiency would be 15.0%. With so indirect a gap a real film also absorbs with a phonon's help, as silicon does, and could be far more efficient."]}, "run_times": {"this_property": ["HSE06 single point with band energies (14 atoms, 48 k-points, bands at 8 k-points): 43 s on 16 vCPUs (AMD EPYC).", "HSE06 single point (14 atoms, 48 k-points): 32 s on 16 vCPUs (AMD EPYC).", "r²SCAN single point with independent-particle optics (14 atoms, 120 k-points, 60-point k-mesh for the optics, 198 bands, k·p interpolation between the k-points): 1.9 min on 4 vCPUs (AMD EPYC).", "r²SCAN single point with independent-particle optics (14 atoms, 120 k-points, 1 k-point for the optics, 41 empty bands): 57 s on 4 vCPUs (AMD EPYC).", "Together these used 31 vCPU-minutes."]}}